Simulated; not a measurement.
{"formula": "CoPtSn4", "space_group": "R-3m", "property": "electric field gradients and quadrupole couplings", "method": {"name": "r²SCAN", "program": "dft", "known_error": "These runs use's own PAW data, which differ from the ground state's."}, "notes": ["The gradients are for atoms at rest. Vzz is the tensor's principal value of largest size. A coupling is the size of eQVzz/h, for the isotope's tabulated quadrupole moment Q (Stone, IAEA, INDC(NDS)-0833, 2021). A site's number counts its element's sites in the structure's order.", "Spin–orbit coupling is left out, which can move the gradients at and beside Pt and Sn. In our tests it moved some heavy elements' by next to nothing, and Bi's in Bi₂Se₃ by over half.", "We haven't compared a gradient at Pt with measurement, so the known error doesn't cover it.", "The remaining notes are on the crystal's structure and ground state.", "r²SCAN puts the magnetic metals Cr, Fe and Co too low in energy beside many of their compounds, so one that has been made can seem unstable, most of all where that element is among its competing phases. r²SCAN puts grey tin, the reference for Sn, about 0.1 eV per atom too far below white tin, the metal (against the real difference in Mehl et al., arXiv:2010.07168). So a metal's formation energy can be about 0.1 eV too high for each Sn atom, as our fit to measured intermetallics also finds, with a wide scatter. That changes its energy above the hull only where elemental Sn is a competing phase."], "caution": "Some of these results are doubtful; see the notes after them.", "values": {"sites": {"Co": {"Vzz_1e21_V_per_m2": -0.5, "asymmetry": 0.0, "isotope": "59Co", "quadrupole_coupling_size_MHz": 5.11, "highest_NQR_line_MHz": 1.1}, "Pt": {"Vzz_1e21_V_per_m2": 4.31, "asymmetry": 0.0, "Vzz_axis": "along c (towards a neighbouring Sn)"}, "Sn1": {"Vzz_1e21_V_per_m2": -7.62, "asymmetry": 0.0}, "Sn2": {"Vzz_1e21_V_per_m2": 9.34, "asymmetry": 0.0}}}, "structure": {"cell": {"a": 4.447, "c": 21.95}, "sites": [["Co", "3a", 0, 0, 0], ["Pt", "3b", 0, 0, 0.5], ["Sn", "6c", 0, 0, 0.1197], ["Sn", "6c", 0, 0, 0.3706]], "relaxed_in": "r²SCAN", "starting_structure": "a guess, made by putting other elements into another crystal's structure, and relaxing or resizing it with learned potentials"}, "ground_state": {"method": "r²SCAN", "program": "dft", "energy_above_hull_meV_per_atom": 14, "magnetic_order": "none"}, "notes_on_the_results": {"notes": ["By Löwdin's projections in the DFT code, Pt's d orbitals hold 9.05 electrons, and dxy + dx²−y² − (dxz + dyz)/2 − dz² is 0.00, with z along the axis of Vzz. These counts move charge from anions to cations, so they compare only between sites with like neighbours, and to about 0.03 electron. A positive imbalance makes Vzz more positive, but uneven p orbitals, which aren't counted, often outweigh it.", "The gradient at Pt is what is left of large parts that cancel.", "At Co, Sn1 and Sn2, a coarser mesh of k-points may change the gradient by up to a quarter, or by 0.04 × 10²¹ V/m² where it is small."]}, "run_times": {"this_property": ["r²SCAN single point with electric field gradients (6 atoms, 2,916 k-points): 47 s on 4 vCPUs (Intel Xeon).", "r²SCAN single point with electric field gradients on a coarser k-mesh as a check (6 atoms, 1,372 k-points): 64 s on 4 vCPUs (Intel Xeon).", "r²SCAN single point (6 atoms, 864 k-points): 22 s on 4 vCPUs (AMD EPYC).", "Together these used 8.9 vCPU-minutes."]}}